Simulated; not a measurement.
{"formula": "BaSm2ZnO5", "space_group": "Pnma", "property": "relaxed structure and ground state", "method": {"name": "PBE+D3", "program": "our DFT code", "in_general": "The crystal is relaxed with density functional theory in our DFT code, a plane-wave PAW code, using PBE+D3, with spin. That is PBE, a GGA functional, with the D3(BJ) correction for dispersion forces. DFT starts from a learned potential's guess (PET-MAD or PET-OMat) where that lies near the starting structure, and from the starting structure too where the guess goes far. A few collinear magnetic orders are tried wherever a moment survives, and the relaxation keeps the starting symmetry unless such an order lowers it. All this is at 0 K, for perfectly ordered crystals, without zero-point energy, spin–orbit coupling or a Hubbard U.", "caveats": ["Holding 4f in the core can leave false steps in formation energy against La and Lu, which keep it in the valence. We haven't measured them in PBE+D3. A frozen 4f shell overstates the lanthanides' contraction. In our r²SCAN tests against measured cells, insulators' volumes were typically 2% too large with Pr or Nd and 1 to 2% too small with Dy to Tm, against 0.5% too large with Y, La or Lu.", "Our PAW files hold the 4f electrons of Sm in the core, as those of a trivalent ion, so its 4f moments and levels are left out unless a method treats that shell by name."]}, "notes": ["Sm is calculated as trivalent, with its 4f electrons held in the core, so their moment and levels are left out. Its PAW file is pslibrary's, regenerated by Quantum ESPRESSO 7.5's atomic code with an added f projector that was set by agreement with VASP.", "Holding 4f in the core can leave false steps in formation energy against La and Lu, which keep it in the valence. We haven't measured them in PBE+D3. A frozen 4f shell overstates the lanthanides' contraction. In our r²SCAN tests against measured cells, insulators' volumes were typically 2% too large with Pr or Nd and 1 to 2% too small with Dy to Tm, against 0.5% too large with Y, La or Lu."], "values": {"volume_Å3_per_atom": 14.61, "density_g_per_cm3": 7.37, "formation_energy_eV_per_atom": -2.879, "band_gap_eV": 3.05, "least_direct_gap_eV": 3.05, "magnetic_order_without_4f_moments": "none"}, "structure": {"cell": {"a": 12.558, "b": 5.809, "c": 7.211}, "sites": [["Ba", "4c", 0.0984, 0.25, 0.0777], ["Sm", "4c", 0.2073, 0.25, 0.6188], ["Sm", "4c", 0.4252, 0.25, 0.8992], ["Zn", "4c", 0.3496, 0.25, 0.3086], ["O", "4c", 0.4023, 0.25, 0.5683], ["O", "8d", 0.0649, 0.5057, 0.6688], ["O", "8d", 0.2241, 0.0042, 0.3534]], "relaxed_in": "PBE+D3", "starting_structure": "a measured one from the Crystallography Open Database", "before_relaxation": {"space_group": "Pnma", "cell": {"a": 12.588, "b": 5.812, "c": 7.204}, "sites": [["Ba", "4c", 0.0988, 0.25, 0.0754], ["Sm", "4c", 0.208, 0.25, 0.6186], ["Sm", "4c", 0.425, 0.25, 0.8965], ["Zn", "4c", 0.3501, 0.25, 0.311], ["O", "4c", 0.4004, 0.25, 0.5663], ["O", "8d", 0.0708, 0.5226, 0.6692], ["O", "8d", 0.2174, 0.002, 0.3566]]}}, "measured": ["Measured at an unlisted temperature: a = 12.588 Å, b = 5.812 Å and c = 7.204 Å (Kaduk et al., Journal of Research of the National Institute of Standards and Technology, 1999; COD 1521347). The relaxed volume is 0.2% smaller. In the measured cell, the relaxed fractional coordinates put every atom within 0.13 Å of its measured place."], "notes_on_the_results": {"notes": ["Relaxed BaSm₂ZnO₅: space group Pnma, 36 atoms in the primitive cell, 14.61 Å³ per atom, 7.37 g/cm³", "Neighbours: Ba has 11 O at 2.68 to 3.33 Å and 1 Zn at 3.23 Å. Sm1 and Sm2 have 7 O at 2.35 to 2.48 Å and 1 Zn at 2.86 to 3.10 Å. Zn has 5 O (1 at 1.99, 2 at 2.05 and 2 at 2.15 Å) and 2 Sm at 2.86 and 3.10 Å [ZnO₅ square pyramid]. O1 has 1 Zn at 1.99 Å, 2 Sm at 2.40 and 2.48 Å and 3 Ba (1 at 2.68 and 2 at 2.91 Å). O2 and O3 have 1 Zn at 2.05 to 2.15 Å, 3 Sm at 2.35 to 2.41 Å and 2 Ba at 2.91 to 3.33 Å. The shortest Sm–Sm distance is 3.40 Å, Ba–Sm 3.58 Å and Ba–Ba 3.97 Å.", "Formation energy: −2.879 eV per atom, from bcc Ba (space group Im-3m), rhombohedral Sm (space group R-3m), hcp Zn (space group P6_3/mmc) and O₂ molecules.", "Magnetism: no moments survive from a start with parallel spins. Sm's 4f moment is left out, since its 4f electrons are held in the core.", "Band gap (PBE+D3): 3.05 eV, direct, at Γ."]}, "run_times": {"this_calculation": ["The learned potential PET-OMat, first guess at the structure, which DFT may not use (36 atoms): 8 s on 4 vCPUs (Intel Xeon).", "Our DFT code, PBE+D3 single point (36 atoms, 16 k-points, spin-polarised): 37 s on 4 vCPUs (AMD EPYC).", "Our DFT code, PBE+D3 single point (36 atoms, 105 k-points): 12 s on 16 vCPUs (AMD EPYC).", "Our DFT code, PBE+D3 relaxation (36 atoms, 16 k-points, 8 steps): 1.9 min on 4 vCPUs (AMD EPYC).", "Our DFT code, PBE+D3 single point with band energies (36 atoms, 16 k-points, bands at 58 k-points): 18 s on 16 vCPUs (AMD EPYC).", "Our DFT code, PBE+D3 single point with band energies, 3 runs (36 atoms, 16 k-points): from 20 s (bands at 6 k-points) to 29 s (bands at 15 k-points) on 4 vCPUs (AMD EPYC), summing to 76 s.", "s-dftd3, D3 dispersion energies at several volumes (36 atoms): 1 s on 4 vCPUs (AMD EPYC).", "Together these used 24 vCPU-minutes."]}}